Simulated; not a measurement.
{"formula": "TaFeB4", "space_group": "P6/mmm", "property": "Bader charges", "method": {"name": "r²SCAN, with Bader's analysis of the density", "program": "our DFT code", "known_error": "In our tests on over 100 crystals, our DFT code's and VASP's mean charges of an element differed by 0.01 e in the median, and by about 0.3 e at most, in perchlorates, where our DFT code's match a calculation with all the electrons."}, "notes": ["A Bader charge is not an oxidation state: in a salt it's usually smaller, and in an alloy it also counts how the atoms share the space.", "Our own script averages the atoms' charges, and gives any maximum of the density on a bond between two like atoms of a non-metal or metalloid to those atoms.", "Electrons between the atoms, as in an electride, count as an atom's unless the density has a maximum there.", "The values leave out spin–orbit coupling.", "The remaining notes are on the crystal's structure and ground state.", "r²SCAN puts the magnetic metals Cr, Fe and Co too low in energy beside many of their compounds, so one that has been made can seem unstable, most of all where that element is among its competing phases.", "r²SCAN can give a metal moments that are too large, or that the real one lacks, and can choose the wrong order."], "caution": "The crystal's structure or ground state is in some doubt; see the notes after the results.", "structure": {"cell": {"a": 3.04, "c": 6.41}, "sites": [["Ta", "1a", 0, 0, 0], ["Fe", "1b", 0, 0, 0.5], ["B", "4h", "1/3", "2/3", 0.2613]], "relaxed_in": "r²SCAN", "starting_structure": "a calculated one from the Open Quantum Materials Database"}, "values": {"mean_charges_e": {"Ta": 1.58, "Fe": 0.88, "B": -0.62}, "mean_basin_volumes_Å3": {"Ta": 11.2, "Fe": 8.8, "B": 7.8}}, "ground_state": {"method": "r²SCAN", "program": "our DFT code", "energy_above_hull_meV_per_atom": 133, "magnetic_order": "antiferromagnetic"}, "notes_on_the_results": {"notes": ["The remaining notes are on the crystal's structure and ground state.", "In its magnetic order, a distortion strains the crystal by up to 0.2%, which is averaged out in the structure that is given."]}, "run_times": {"this_property": ["Our DFT code, r²SCAN single point with Bader charges (12 atoms, 1,024 k-points, spin-polarised): 20 s on 16 vCPUs (AMD EPYC)."]}}